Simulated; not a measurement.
{"formula": "Cu2MnAl", "space_group": "Fm-3m", "property": "relaxed structure and ground state", "method": {"name": "BEEF-vdW", "program": "VASP 6.6.1", "in_general": "The crystal is relaxed with density functional theory in VASP, a plane-wave PAW code, using BEEF-vdW, a nonlocal van der Waals functional that was trained on molecules, solids and surfaces, with spin. DFT starts from a learned potential's guess (PET-MAD or PET-OMat) where that lies near the starting structure, and from the starting structure too where the guess goes far. A few collinear magnetic orders are tried wherever a moment survives, and the relaxation keeps the starting symmetry unless such an order lowers it. All this is at 0 K, for perfectly ordered crystals, without zero-point energy, spin–orbit coupling or a Hubbard U. VASP gives the energies, forces and stresses, and our own optimiser moves the atoms and the cell, with the stress corrected for the finite cutoff."}, "structure": {"cell": {"a": 5.984}, "sites": [["Cu", "8c", 0.25, 0.25, 0.25], ["Mn", "4a", 0, 0, 0], ["Al", "4b", 0.5, 0.5, 0.5]], "relaxed_in": "BEEF-vdW", "starting_structure": "a measured one from the Crystallography Open Database", "before_relaxation": {"space_group": "Fm-3m", "cell": {"a": 5.95}, "sites": [["Cu", "8c", 0.25, 0.25, 0.25], ["Mn", "4a", 0, 0, 0], ["Al", "4b", 0.5, 0.5, 0.5]]}}, "values": {"volume_Å3_per_atom": 13.39, "density_g_per_cm3": 6.48, "formation_energy_eV_per_atom": -0.156, "band_gap_eV": 0.0, "magnetic_order": "ferromagnetic", "net_spin_moment_μB_per_formula_unit": 3.65, "largest_atomic_spin_moment_μB": 3.55}, "measured": ["Measured at an unlisted temperature: a = 5.950 Å (Wyckoff, The Structure of Crystals, second edition, 1931; COD 5910083). Cells that old were often given in kX units, and so may be 0.2% too short. The relaxed volume is 1.7% larger."], "notes_on_the_results": {"notes": ["Relaxed Cu₂MnAl: space group Fm-3m, 4 atoms in the primitive cell, 13.39 Å³ per atom, 6.48 g/cm³", "Neighbours: Cu has 4 Al at 2.59 Å, 4 Mn at 2.59 Å and 6 Cu at 2.99 Å. Mn has 8 Cu at 2.59 Å and 6 Al at 2.99 Å. Al has 8 Cu at 2.59 Å and 6 Mn at 2.99 Å.", "Formation energy: −0.156 eV per atom, from fcc Cu (space group Fm-3m), α-Mn (space group I-43m, taken as ferrimagnetic, unlike the real metal) and fcc Al (space group Fm-3m).", "Magnetism: ferromagnetic, with a net moment of 3.65 μB per formula unit (μ₀M = 0.794 T). The moments within atomic spheres, whose radii are about 0.4 of each atom's shortest bond and so grow with it, are Cu 0.04, Mn 3.55, Al −0.06 μB.", "This is the lowest state found from five collinear starts. On the structure relaxed from parallel spins, rougher runs with fewer k-points give the states these energies in meV per Mn, by the share of Mn–Mn pairs that are opposed: parallel, 0; 1/3 at 4.23 Å and 1/3 at 5.99 Å, +46; 2/3 at 4.23 Å and none at 5.99 Å, +116; half at 4.23 Å and all at 5.99 Å, +173. With each relaxed and with the full k-points, the best other state of short period lies 96 meV per Mn higher. An order that turns over less often, as with two layers up and two down, or unevenly, as with one spin in four, lies closer to parallel spins, at +54 meV per Mn with the full k-points, but isn't counted as the best other state. The list leaves out further states, from +189 up.", "Band gap (BEEF-vdW): none, so it is a metal. The density of states at the Fermi level, averaged over about 0.1 eV, is 0.32 per eV per atom. Its spin polarisation is 4%, in favour of the minority spin."]}, "run_times": {"this_calculation": ["VASP, BEEF-vdW single point, 6 runs (spin-polarised): from 20 s (4 atoms, 5×5×5 k-mesh, light settings) to 3.0 min (8 atoms, 567 k-points) on 16 vCPUs, summing to 7.1 min.", "VASP, BEEF-vdW single point, 5 runs (16 atoms, spin-polarised): from 1.8 min (128 k-points, light settings) to 8.4 min (256 k-points) on 32 vCPUs, summing to 24 min.", "The learned potential PET-OMat, finite-difference Hessian to precondition DFT's relaxation, 7 runs: from 8 s (8 atoms) to 12 s (4 atoms) on 4 vCPUs (Intel Xeon), summing to 65 s.", "VASP, BEEF-vdW relaxation, 4 runs (spin-polarised): from 85 s (4 atoms, 7×7×7 k-mesh, 3 steps) to 9.1 min (8 atoms, 567 k-points, 3 steps) on 16 vCPUs, summing to 20 min.", "VASP, BEEF-vdW relaxation, 4 runs (16 atoms, spin-polarised): from 7.5 min to 19 min (both of those: 100 k-points, 4 steps) on 32 vCPUs, summing to 52 min.", "VASP, BEEF-vdW single point with band energies (4 atoms, 2,000 k-points, bands at 83 k-points, spin-polarised): 87 s on 16 vCPUs (AMD EPYC).", "Together these used 48 vCPU-hours."]}}